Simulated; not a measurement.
{"formula": "C7H5MnNO5", "space_group": "P2_1/c", "property": "magnetocrystalline anisotropy and orbital moments", "method": {"name": "r²SCAN with spin–orbit coupling, in the projected form, by second variation, without the spins' canting", "program": "dft", "known_error": "On insulators with first-row d³ or high-spin d⁵ ions in our tests, it missed the measured anisotropy by up to 0.35 meV per magnetic atom. On eight of those in the DFT code, second variation missed by up to 0.13 meV, which was half of that crystal's measured value, and gave the wrong sign for one with a tiny anisotropy. r²SCAN has no unique form for spins that can tilt. On 60 random magnets with small cells, in the DFT code but with older PAW data and coarser k-meshes, the spin–orbit part in its multicollinear form, which we trust less, differed from the projected form's by a median of 21%, and had the other sign for 6."}, "notes": ["In the calculated order, spins are opposed in all of the Mn–Mn pairs at 4.73 Å and in none at 5.59 Å. The real crystal's pattern can be another.", "The anisotropy is for 0 K, and includes the dipolar energy.", "The remaining notes are on the crystal's structure and ground state.", "Without a U, the gap in r²SCAN+rVV10 of a compound with moments on an open d shell can be several times too narrow.", "r²SCAN+rVV10 can choose the wrong magnetic order, or give one to a crystal that really has none."], "caution": "Some of these results are doubtful; see the notes after them.", "structure": {"cell": {"a": 6.528, "b": 14.673, "c": 9.281, "beta": 123.77}, "sites": [["N", "4e", 0.2255, 0.0897, 0.4657], ["H", "4e", 0.016, 0.654, 0.2669], ["H", "4e", 0.1706, 0.6466, 0.6052], ["H", "4e", 0.2107, 0.5107, 0.43], ["H", "4e", 0.3593, 0.6793, 0.5665], ["H", "4e", 0.4585, 0.013, 0.685], ["Mn", "4e", 0.3896, 0.2196, 0.6141], ["C", "4e", 0.0239, 0.5744, 0.793], ["C", "4e", 0.0449, 0.0883, 0.2965], ["C", "4e", 0.0616, 0.508, 0.2942], ["C", "4e", 0.1, 0.1627, 0.7934], ["C", "4e", 0.2184, 0.5734, 0.9677], ["C", "4e", 0.3094, 0.0098, 0.549], ["C", "4e", 0.3396, 0.66, 0.061], ["O", "4e", 0.1251, 0.1812, 0.9355], ["O", "4e", 0.1734, 0.2117, 0.7208], ["O", "4e", 0.3422, 0.6375, 0.6424], ["O", "4e", 0.364, 0.7205, 0.9725], ["O", "4e", 0.4106, 0.6673, 0.2163]], "relaxed_in": "r²SCAN+rVV10", "starting_structure": "a measured one from the Crystallography Open Database"}, "values": {"anisotropy_constant_MJ_per_m3": 0.013, "anisotropy_energy_meV_per_magnetic_atom": 0.015, "easy_axis": "[1 0 0.44]", "hard_axis": "[−0.16 0 1]", "direction_is_clear_of_the_known_error": false}, "ground_state": {"method": "r²SCAN+rVV10", "program": "dft", "energy_above_hull_meV_per_atom": 178, "magnetic_order": "antiferromagnetic"}, "notes_on_the_results": {"notes": ["Spin–orbit coupling is added to the collinear state by second variation. In r²SCAN the spin moments within atomic spheres are Mn ±4.20 μB. Without spin–orbit coupling, and on a rough k-mesh, the gap is about 1.7 eV.", "The easiest direction comes out as [1 0 0.44]. Spins along b cost 0.0153 meV per magnetic atom more, and along [−0.16 0 1], the hardest, 0.0609. The barrier between the first two is K = 0.0133 MJ/m³. K is less than semilocal functionals usually miss by in an insulator, so which direction is easier isn't settled.", "In meV per magnetic atom, the energy along b less that along [1 0 0.44] is made of +0.0061 from spin–orbit coupling in second variation and +0.0092 from the dipolar fields between the atoms (without a sample's shape). Half the change in each element's spin–orbit energy is N +0.0000, H +0.0000, Mn +0.0037, C +0.0001, O +0.0023. That splits what two elements cause together equally between them, and would add up to the first part if second order were exact.", "Orbital moments projected on orthogonalised (Löwdin) atomic orbitals are all under 0.002 μB.", "The dipolar part is summed over the spin density of the run without spin–orbit coupling. It leaves out each atom's field on itself, taking an atom to be all the points that lie nearest to it. With touching spheres as the atoms, it would be +0.0093 meV per magnetic atom, in place of +0.0092.", "In its projected form, r²SCAN sees the spin density only along the direction that is being tested, so a tilt of the spins away from that direction has no exchange field. Symmetry lets the spins cant when they lie along some of these directions. The projected form leaves out the energy of that canting, which can exceed the whole anisotropy, and reverse its sign. Second variation in the multicollinear form, which includes canting but can also give an ion a false anisotropy, above all one of spin ½, would make the whole energy along b less that along [1 0 0.44] +0.0088 meV per magnetic atom, in place of +0.0153.", "The finest k-mesh has 64 points, with a smearing of 0.05 eV. The directions are compared by their free energies at that smearing. The PAW data and the cutoff, of 594 eV, are the defaults of the DFT code."]}, "run_times": {"this_property": ["r²SCAN single point (152 atoms, 8 k-points, spin-polarised): 43 s on 16 vCPUs (Intel Xeon).", "NumPy and SciPy, dipolar sum over the spin density: 2.4 min on 16 vCPUs (Intel Xeon).", "r²SCAN single point with force-theorem magnetic anisotropy, continued from the converged state, 3 runs (152 atoms, 8 k-points, spin-polarised): from 6.8 min to 26 min (64-point k-mesh for the non-self-consistent bands) on 16 vCPUs (Intel Xeon), summing to 48 min.", "Together these used 14 vCPU-hours."]}}